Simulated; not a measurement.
{"formula": "Ba2CrTaO6", "space_group": "P6_3/mmc", "property": "lattice thermal conductivity", "of": {"temperature_K": 300}, "method": {"name": "the phonons' Boltzmann equation with three-phonon, four-phonon and isotope scattering but none by spins, and wave-like tunnelling between branches, on forces from r²SCAN+U", "program": "The DFT code, phono3py 4.13 and FourPhonon 1.3, with our own scripts for the force constants", "known_error": "In our test of r²SCAN near 300 K on 44 crystals that are bonded in three dimensions, it lay typically 13% above single crystals' measured values and 50% above polycrystals', and one in ten was off by a factor of 2. None of those was a metal or a magnet, or held hydrogen."}, "notes": ["The crystal is taken as perfectly ordered, and any mixing of its elements on one kind of site, as in a solid solution, would usually lower the conductivity, and greatly if their masses differ widely.", "The conductivity is a mean over directions, for the perfect lattice as it is at 0 K, whether or not that survives to this temperature.", "The force constants were fitted to the forces in 18 randomly displaced supercells, with Born charges found by perturbation theory with PBEsol+U, on the crystal as relaxed in that, with a U of 2.8 eV on Cr.", "The strongest bonds set the cubic forces' share, which says little of a loosely held atom.", "The carriers' medians are weighted by the heat that each mode carries, and that of the free path needn't be the product of the other two. These medians follow whichever modes still carry the heat, so more scattering can raise them.", "Branches are counted from the lowest at each wavevector.", "The phonons' mesh has 147 wavevectors, and a listed mode's share of the heat is that of all its equivalent wavevectors together. The modes nearest Γ also stand for the longer waves that the mesh misses, so their shares, and those of the lowest frequencies, depend on the mesh.", "Tunnelling between branches is in the conductivity, and is left out of the shares of the heat and of the medians.", "The grains' walls are taken to scatter every phonon. The values by axis within one grain have the bulk crystal's tunnelling.", "An element's sites are numbered in the order in which the structure lists them.", "The heat capacity and the diffusivity too are the vibrations' alone.", "Wavevectors q are in the reciprocal axes of the conventional cell.", "The values leave out spin–orbit coupling.", "The remaining notes are on the crystal's structure and ground state.", "In our tests on oxides, the gap in r²SCAN with a U missed measured ones by 0.5 eV on average, and was about as often too wide as too narrow.", "r²SCAN+U can choose the wrong magnetic order, or give one to a crystal that really has none."], "structure": {"cell": {"a": 5.749, "c": 18.85}, "sites": [["Ba", "2a", 0, 0, 0], ["Ba", "2c", "1/3", "2/3", 0.25], ["Ba", "4f", "1/3", "2/3", 0.6416], ["Cr", "4e", 0, 0, 0.1829], ["Ta", "4f", "1/3", "2/3", 0.064], ["O", "6g", 0.5, 0, 0], ["O", "6h", 0.8496, 0.6992, 0.25], ["O", "12k", 0.1699, 0.3398, 0.1209]], "relaxed_in": "r²SCAN+U (U = 1 eV on Cr)", "starting_structure": "a calculated one from the Materials Project"}, "values": {"conductivity_W_per_m_K": 5.8, "conductivity_by_axis_W_per_m_K": {"a": 5.9, "b": 5.9, "c": 5.5}, "isotopically_pure_conductivity_W_per_m_K": 5.9, "conductivity_in_100_nm_grains_W_per_m_K": 3.8, "conductivity_by_axis_within_one_100_nm_grain_W_per_m_K": {"a": 3.9, "b": 3.9, "c": 3.5}, "frequency_below_which_heat_is_carried_in_100_nm_grains_cm-1": {"50%": 75, "90%": 311}, "percent_of_heat_by_the_lowest_three_branches_in_100_nm_grains": 37, "lattice_thermal_diffusivity_mm2_per_s": 2.4, "isochoric_heat_capacity_MJ_per_m3_K": 2.46, "heat_carriers": {"median_free_path_nm": 60, "median_speed_km_per_s": 3.1, "median_lifetime_ps": 17, "percent_of_heat_capacity_that_carries_half_the_heat": 0.55}, "frequency_below_which_heat_is_carried_cm-1": {"50%": 63, "90%": 238}, "percent_of_heat_by_frequency_cm-1": {"0 to 50": 30, "50 to 100": 45, "100 to 150": 8, "150 to 200": 5, "200 to 250": 2, "250 to 300": 3, "300 to 350": 3, "over 350": 4}, "percent_of_heat_by_branch": {"1": 15, "2": 16, "3": 19, "4": 5, "5": 11, "6": 2, "7 to 120": 31}, "modes_that_carry_the_most_heat": [{"branch": 5, "at": "q = (1/7, 0, 1/3)", "equivalent_wavevectors": 12, "frequency_cm-1": 66, "speed_km_per_s": 5.4, "lifetime_ps": 18, "percent_of_heat": 10.3}, {"branch": 3, "at": "q = (1/7, 0, 0)", "equivalent_wavevectors": 6, "frequency_cm-1": 57, "speed_km_per_s": 5.6, "lifetime_ps": 24, "percent_of_heat": 9.4}, {"branch": 2, "at": "q = (1/7, 0, 1/3)", "equivalent_wavevectors": 12, "frequency_cm-1": 39, "speed_km_per_s": 3.1, "lifetime_ps": 28, "percent_of_heat": 5.4}, {"branch": 3, "at": "q = (0, 0, 1/3)", "equivalent_wavevectors": 2, "frequency_cm-1": 37, "speed_km_per_s": 6.1, "lifetime_ps": 57, "percent_of_heat": 5.3}, {"branch": 1, "at": "q = (1/7, 0, 1/3)", "equivalent_wavevectors": 12, "frequency_cm-1": 39, "speed_km_per_s": 3.2, "lifetime_ps": 26, "percent_of_heat": 5.1}, {"branch": 2, "at": "q = (1/7, 0, 0)", "equivalent_wavevectors": 6, "frequency_cm-1": 34, "speed_km_per_s": 3.3, "lifetime_ps": 32, "percent_of_heat": 4.3}, {"branch": 1, "at": "q = (1/7, 0, 0)", "equivalent_wavevectors": 6, "frequency_cm-1": 32, "speed_km_per_s": 3.2, "lifetime_ps": 30, "percent_of_heat": 4.0}, {"branch": 4, "at": "q = (1/7, 0, 1/3)", "equivalent_wavevectors": 12, "frequency_cm-1": 51, "speed_km_per_s": 2.8, "lifetime_ps": 23, "percent_of_heat": 2.3}], "heat_capacity_weighted_anharmonic_linewidth_percent_of_frequency": 1.3, "cubic_forces_at_classical_thermal_displacements_percent_of_harmonic": 14, "four_phonon_percent_of_heat_carrying_phonons_scattering": 4, "tunnelling_percent_of_conductivity": 8}, "ground_state": {"method": "r²SCAN+U", "program": "dft", "energy_above_hull_meV_per_atom": 0, "magnetic_order": "antiferromagnetic"}, "notes_on_the_results": {"notes": ["The forces are those of the antiferromagnetic state that was calculated, at 0 K. Its spins then have less symmetry than the crystal, so the fit averages the force constants over their domains, and misses the harmonic forces by 0.6%. Heat that the spins carry is left out, and so is their scattering of phonons. That scattering would lower the lattice's part, above all where the spins are disordered. In our test at 300 K, MnF₂, MnO and MnTe, and NiO and Fe₂O₃ with a U, came out at 0.7 to 1.4 times their measured conductivities, but Cr₂O₃ at 3.4 times.", "The conductivity would be 4% higher without four-phonon scattering, and unchanged in the relaxation-time approximation.", "Our own correction for the longest sound waves, which phono3py's mesh samples poorly, gives 17% of the conductivity.", "Tunnelling isn't calculated again for the mean values without four-phonon scattering, with one isotope of each element and in grains, but is held at 0.45 W/(m K).", "By the fitted force constants, the lowest optical mode at Γ is 50 cm⁻¹, moving the atoms mostly perpendicular to c, with 42% of its kinetic energy on Ta, 41% on Ba (23% on Ba1 and 18% on Ba3) and 14% on O; and the lowest mode of the waves that double the cell, at A, is 30 cm⁻¹, moving the atoms mostly perpendicular to c, with 47% of its kinetic energy on Ba (23% on Ba3 and 13% on Ba1), 31% on Ta and 15% on O. Under 40 cm⁻¹ the fit can be off by tens of cm⁻¹, and can hide a weak instability.", "A separate calculation of its harmonic spectrum, by frozen waves, found no imaginary mode at its own wavevectors."]}, "run_times": {"this_property": ["Drawing of randomly displaced supercells: 5 s on 4 vCPUs (Intel Xeon).", "r²SCAN+U single point, 22 runs (spin-polarised): from 74 s (240 atoms, 2 k-points) to 6.3 min (400 atoms, 2 k-points) on 16 vCPUs (AMD EPYC), summing to 75 min.", "PBEsol+U single point, 2 runs (80 atoms, spin-polarised): 22 s (8 k-points) and 1.8 min (48 k-points) on 16 vCPUs (AMD EPYC).", "PBEsol+U relaxation (80 atoms, 8 k-points, spin-polarised, 7 steps): 43 s on 16 vCPUs (AMD EPYC).", "PBEsol+U single point with band energies, 2 runs (80 atoms, 48 k-points, spin-polarised): 2.5 min (bands at 37 k-points) and 3.4 min (bands at 40 k-points) on 16 vCPUs (AMD EPYC).", "PBEsol+U DFPT permittivity and Born charges with their ground state (80 atoms, 16 k-points, 64-point k-mesh for the field's response in a reduced basis, spin-polarised): 47 min on 32 vCPUs (Intel Xeon).", "phono3py and FourPhonon, phonon Boltzmann transport with three-phonon scattering and randomly sampled four-phonon processes, after a fit of force constants to given forces (40 atoms, 147 three-phonon q-points): 8.2 min on 16 vCPUs (AMD EPYC).", "Together these used 50 vCPU-hours."]}}